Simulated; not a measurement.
{"formula": "C14H14N2O4", "space_group": "P-1", "property": "Bader charges", "method": {"name": "r²SCAN+rVV10, with Bader's analysis of the density", "program": "our DFT code", "known_error": "In our tests on over 100 crystals, our DFT code's and VASP's mean charges of an element differed by 0.01 e in the median, and by about 0.3 e at most, in perchlorates, where our DFT code's match a calculation with all the electrons."}, "notes": ["Sites are numbered by element in the order of the structure's list, and are given only where an element's atoms differ by 0.05 e or more.", "A Bader charge is not an oxidation state: in a salt it's usually smaller, and in an alloy it also counts how the atoms share the space.", "Our own script averages the atoms' charges, and gives any maximum of the density on a bond between two like atoms of a non-metal or metalloid to those atoms.", "The remaining notes are on the crystal's structure and ground state.", "In a crystal of molecules, the gap in r²SCAN+rVV10 was typically 35 to 45% narrower than by G₀W₀ in our tests."], "structure": {"cell": {"a": 5.29, "b": 5.918, "c": 9.878, "alpha": 87.99, "beta": 83.43, "gamma": 72.97}, "sites": [["C", "2i", 0.0667, 0.0966, 0.4889], ["C", "2i", 0.0802, 0.5336, 0.048], ["C", "2i", 0.1225, 0.4159, 0.1723], ["C", "2i", 0.1978, 0.7158, 0.0181], ["C", "2i", 0.221, 0.1188, 0.6043], ["C", "2i", 0.2804, 0.4791, 0.2577], ["C", "2i", 0.3486, 0.7695, 0.111], ["H", "2i", 0.0334, 0.2769, 0.2046], ["H", "2i", 0.0785, 0.7318, 0.5257], ["H", "2i", 0.178, 0.8145, 0.9236], ["H", "2i", 0.2048, 0.0644, 0.3957], ["H", "2i", 0.3211, 0.3899, 0.354], ["H", "2i", 0.4418, 0.9102, 0.0924], ["H", "2i", 0.4435, 0.2995, 0.6633], ["O", "2i", 0.2345, -0.0014, 0.7079], ["O", "2i", 0.3423, 0.2843, 0.5804], ["N", "2i", 0.3914, 0.6529, 0.2281]], "relaxed_in": "r²SCAN+rVV10", "starting_structure": "a measured one from the Crystallography Open Database"}, "values": {"mean_charges_e": {"C": 0.39, "H": 0.16, "O": -1.26, "N": -1.34}, "charges_of_unlike_sites_e": {"C1": 0.01, "C2": -0.01, "C3": -0.03, "C4": -0.02, "C5": 1.67, "C6": 0.54, "C7": 0.55, "H1": 0.1, "H2": 0.07, "H3": 0.11, "H4": 0.05, "H5": 0.12, "H6": 0.07, "H7": 0.63}, "mean_basin_volumes_Å3": {"C": 8.9, "H": 5.1, "O": 17.2, "N": 14.1}}, "ground_state": {"method": "r²SCAN+rVV10", "program": "our DFT code", "energy_above_hull_meV_per_atom": 174, "magnetic_order": "none"}, "run_times": {"this_property": ["Our DFT code, r²SCAN+rVV10 single point with Bader charges (34 atoms, 140 k-points): 25 s on 16 vCPUs (Intel Xeon)."]}}